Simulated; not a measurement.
{"formula": "Zr4AlSnN2", "space_group": "P-6m2", "property": "Bader charges", "method": {"name": "r²SCAN, with Bader's analysis of the density", "program": "our DFT code", "known_error": "In our tests on over 100 crystals, our DFT code's and VASP's mean charges of an element differed by 0.01 e in the median, and by about 0.3 e at most, in perchlorates, where our DFT code's match a calculation with all the electrons."}, "notes": ["A Bader charge is not an oxidation state: in a salt it's usually smaller, and in an alloy it also counts how the atoms share the space.", "Our own script averages the atoms' charges, and gives any maximum of the density on a bond between two like atoms of a non-metal or metalloid to those atoms.", "Electrons between the atoms, as in an electride, count as an atom's unless the density has a maximum there.", "The values leave out spin–orbit coupling."], "structure": {"cell": {"a": 3.269, "c": 14.537}, "sites": [["Zr", "2g", 0, 0, 0.3345], ["Zr", "2h", "1/3", "2/3", 0.1592], ["Al", "1a", 0, 0, 0], ["Sn", "1d", "1/3", "2/3", 0.5], ["N", "2i", "2/3", "1/3", 0.2455]], "relaxed_in": "r²SCAN", "starting_structure": "a calculated one from the Open Quantum Materials Database"}, "values": {"mean_charges_e": {"Zr": 1.47, "Al": -0.96, "Sn": -1.01, "N": -1.95}, "mean_basin_volumes_Å3": {"Zr": 14.6, "Al": 24.2, "Sn": 26.8, "N": 12.5}}, "ground_state": {"method": "r²SCAN", "program": "our DFT code", "energy_above_hull_meV_per_atom": 91, "magnetic_order": "none"}, "run_times": {"this_property": ["Our DFT code, r²SCAN single point with Bader charges (8 atoms, 900 k-points): 28 s on 4 vCPUs (AMD EPYC)."]}}